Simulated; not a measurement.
{"formula": "NaAc(SO4)2", "space_group": "P-1", "property": "electric field gradients and quadrupole couplings", "method": {"name": "r²SCAN", "program": "dft", "known_error": "In our tests on 74 crystals, 83 quadrupole couplings of various elements lay typically 10% from the measured ones, and within 25% four times in five, though small ones can be far off."}, "notes": ["The gradients are for atoms at rest. Vzz is the tensor's principal value of largest size. A coupling is the size of eQVzz/h, for the isotope's tabulated quadrupole moment Q (Stone, IAEA, INDC(NDS)-0833, 2021). A site's number counts its element's sites in the structure's order.", "We haven't compared a gradient at Ac with measurement, so the known error doesn't cover it.", "The values leave out spin–orbit coupling.", "The remaining notes are on the crystal's structure and ground state.", "The gap in r²SCAN is typically 20 to 30% too narrow, by our tests."], "caution": "Some of these results are doubtful; see the notes after them.", "values": {"sites": {"Na": {"Vzz_1e21_V_per_m2": 0.55, "asymmetry": 0.82, "Vzz_axis": "at 90° to its shortest bond (to O)", "isotope": "23Na", "quadrupole_coupling_size_MHz": 1.38, "highest_NQR_line_MHz": 0.764}, "Ac": {"Vzz_1e21_V_per_m2": -5.33, "asymmetry": 0.78}, "S1": {"Vzz_1e21_V_per_m2": 1.37, "asymmetry": 0.43, "isotope": "33S", "quadrupole_coupling_size_MHz": 2.29, "highest_NQR_line_MHz": 1.18}, "S2": {"Vzz_1e21_V_per_m2": 1.46, "asymmetry": 0.37, "isotope": "33S", "quadrupole_coupling_size_MHz": 2.46, "highest_NQR_line_MHz": 1.26}, "O1": {"Vzz_1e21_V_per_m2": 13.1, "asymmetry": 0.05, "isotope": "17O", "quadrupole_coupling_size_MHz": 8.14, "highest_NQR_line_MHz": 2.44}, "O2": {"Vzz_1e21_V_per_m2": 13.0, "asymmetry": 0.11, "isotope": "17O", "quadrupole_coupling_size_MHz": 8.06, "highest_NQR_line_MHz": 2.41}, "O3": {"Vzz_1e21_V_per_m2": 13.1, "asymmetry": 0.08, "isotope": "17O", "quadrupole_coupling_size_MHz": 8.13, "highest_NQR_line_MHz": 2.44}, "O4": {"Vzz_1e21_V_per_m2": 13.2, "asymmetry": 0.14, "isotope": "17O", "quadrupole_coupling_size_MHz": 8.16, "highest_NQR_line_MHz": 2.44}, "O5": {"Vzz_1e21_V_per_m2": 13.3, "asymmetry": 0.13, "isotope": "17O", "quadrupole_coupling_size_MHz": 8.26, "highest_NQR_line_MHz": 2.47}, "O6": {"Vzz_1e21_V_per_m2": 13.5, "asymmetry": 0.14, "isotope": "17O", "quadrupole_coupling_size_MHz": 8.34, "highest_NQR_line_MHz": 2.49}, "O7": {"Vzz_1e21_V_per_m2": 13.6, "asymmetry": 0.12, "isotope": "17O", "quadrupole_coupling_size_MHz": 8.44, "highest_NQR_line_MHz": 2.52}, "O8": {"Vzz_1e21_V_per_m2": 13.5, "asymmetry": 0.19, "isotope": "17O", "quadrupole_coupling_size_MHz": 8.36, "highest_NQR_line_MHz": 2.49}}}, "structure": {"cell": {"a": 6.597, "b": 6.895, "c": 7.193, "alpha": 87.9, "beta": 88.19, "gamma": 77.23}, "sites": [["Na", "2i", 0.0793, 0.2016, 0.1532], ["Ac", "2i", 0.3776, 0.2747, 0.6785], ["S", "2i", 0.1227, 0.7007, 0.3378], ["S", "2i", 0.3928, 0.8037, 0.8252], ["O", "2i", 0.0179, 0.6238, 0.1863], ["O", "2i", 0.0337, 0.2427, 0.5106], ["O", "2i", 0.2151, 0.8682, 0.2735], ["O", "2i", 0.232, 0.9797, 0.878], ["O", "2i", 0.3022, 0.5431, 0.4042], ["O", "2i", 0.2933, 0.6368, 0.796], ["O", "2i", 0.4434, 0.2521, 0.0358], ["O", "2i", 0.4919, 0.8654, 0.6485]], "relaxed_in": "r²SCAN", "starting_structure": "a guess, made by putting other elements into another crystal's structure, and relaxing or resizing it with learned potentials"}, "ground_state": {"method": "r²SCAN", "program": "dft", "energy_above_hull_meV_per_atom": 0, "magnetic_order": "none"}, "notes_on_the_results": {"notes": ["Where the asymmetry is near 1, Vzz's sign and axis say little.", "The remaining notes are on the crystal's structure and ground state.", "Learned potentials relaxed some other structures of this formula and put them higher, and DFT didn't calculate them, so one may still be lower."]}, "run_times": {"this_property": ["r²SCAN single point with electric field gradients (24 atoms, 140 k-points): 29 s on 16 vCPUs (Intel Xeon)."]}}